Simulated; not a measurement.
{"formula": "La3Ni2Si3", "space_group": "Cmcm", "property": "orbital make-up of the electronic states", "method": {"name": "r²SCAN, with Löwdin's projections of the states", "program": "our DFT code", "known_error": "In our tests on 61 crystals, our DFT code and VASP agreed within 0.05 eV on a centre and 1 point on a share nine times in ten, but another choice of orbitals often changes a share by 10 to 60% of itself, and typically moves a centre by 0.1 eV, or by 0.3 for an early metal's d and 0.7 for a metal's p."}, "notes": ["Our DFT code projects the states on free atoms' orbitals, made orthogonal by Löwdin's method, and our own script averages over energy, so counts and shares are approximate.", "A shell's centre is the mean energy of the middle 80% of its filled states, over all its element's atoms, and its marks are the means around their 10% and 90% points. Its count includes its share of the bonds, so a formally empty shell has one too.", "Energies are from the Fermi level, and states are counted down to −12 eV, or −17 for La 5d and Si 3p. A shell may have gaps between its marks, so its centre is a mean and needn't be a level. Weight in a distant band can pull a mark far out, and the centre too.", "Densities of states are of both spins, and are converged to about 5%, except beside narrow peaks and in dips. Those at the Fermi level are averaged over about 0.1 eV, so beside a steep edge they take in its tail.", "The rest of the states lies in shells that aren't named, such as most elements' outer s, or in no orbital, as between the atoms. Most metals' empty p shells aren't projected on, so their neighbours' counts and shares take in part of that weight.", "The d shell of La is wide enough to take in part of the neighbours' states, so its weight in the filled states and at the Fermi level can be too high.", "The f shell of La is empty in the free atom, so its count is mixed in from other states, and its weight in the filled states and at the Fermi level depends much on the projection."], "caution": "The crystal's structure or ground state is in some doubt; see the notes after the results.", "values": {"filled_shells": {"La 5d": {"electrons_per_atom": 2.3, "centre_eV": -2.21, "lower_mark_eV": -6.7, "upper_mark_eV": -0.4}, "La 4f": {"electrons_per_atom": 0.2, "centre_eV": -1.54, "lower_mark_eV": -4.5, "upper_mark_eV": -0.2}, "Ni 3d": {"electrons_per_atom": 8.8, "centre_eV": -2.12, "lower_mark_eV": -3.2, "upper_mark_eV": -0.9}, "Si 3p": {"electrons_per_atom": 2.9, "centre_eV": -2.49, "lower_mark_eV": -5.2, "upper_mark_eV": -0.6}}, "states_at_the_fermi_level_per_eV_per_atom": 0.5, "mean_states_per_eV_per_atom_in_ranges_from_the_fermi_level": {"−1.5 to 0 eV": 0.84, "−0.3 to 0 eV": 0.59, "0 to 0.3 eV": 0.55, "0 to 1.5 eV": 0.63}, "shares_at_the_fermi_level_percent": {"La 5d": 42, "Si 3p": 23, "Ni 3d": 21, "La 4f": 5, "the rest": 8}, "states_at_the_fermi_level_per_eV_per_atom_of_its_element": {"La 5d": 0.56, "La 4f": 0.071, "Ni 3d": 0.42, "Si 3p": 0.3}}, "structure": {"cell": {"a": 4.073, "b": 11.52, "c": 14.428}, "sites": [["La", "4c", 0, 0.1391, 0.25], ["La", "8f", 0, 0.4309, 0.1019], ["Ni", "8f", 0, 0.2724, 0.605], ["Si", "4c", 0, 0.8363, 0.25], ["Si", "8f", 0, 0.1734, 0.0389]], "relaxed_in": "r²SCAN", "starting_structure": "a calculated one from the Alexandria database"}, "ground_state": {"method": "r²SCAN", "program": "our DFT code", "energy_above_hull_meV_per_atom": 53, "magnetic_order": "none"}, "notes_on_the_results": {"notes": ["Within 1.5 eV of the Fermi level the density of states, per eV and atom and averaged over about 0.1 eV, is highest (1.17) at the lower end of that range. Within 1.5 eV of the Fermi level it is lowest (0.30) at +1.00 eV.", "The remaining notes are on the crystal's structure and ground state.", "Another structure of this formula, one from Alexandria in space group Cmcm too but with its atoms arranged differently, lies 21 meV per atom below the crystal."]}, "run_times": {"this_property": ["Our DFT code, r²SCAN single point with density of states (16 atoms, 243 k-points, 1,445-point k-mesh for the density of states): 2.0 min on 16 vCPUs (Intel Xeon)."]}}